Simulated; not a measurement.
{"material": "amorphous Ta₅₄Si₁₀Te₃₆ oxide", "nominal_atomic_percent": {"O": 69.42, "Si": 3.06, "Ta": 16.51, "Te": 11.01}, "how_its_cells_were_made": "The learned potential PET-MAD-S 1.6 cooled 6 melts of about 99 atoms (starting temperature 4100 to 4500 K) at 90 to 98 K/ps, with its pressure corrected to DFT's, to 45% of their starting temperature, and then to 300 K in a few ps. VASP, in r²SCAN+rVV10 without spin, then relaxed each glass's atoms and volume at 0 K. Springs kept the hot anions from pairing. So fast a quench leaves more disorder than a real glass has, and the composition may really crystallise or unmix.", "cell": "Number 2 of 6. One cell's values scatter about the glass's.", "atoms_in_the_cell": {"O": 68, "Si": 3, "Ta": 16, "Te": 11}, "structure": {"method": "A learned potential's quench, last relaxed in r²SCAN+rVV10 by our DFT code.", "cubic_cell_side_angstrom": 11.229, "positions_angstrom": {"O": [[10.12, 9.91, 10.3], [4.76, 2.78, 6.99], [1.98, 2.08, 0.87], [2.12, 9.84, 10.17], [0.23, 0.52, 3.24], [7.68, 7.06, 8.95], [10.28, 9.95, 4.84], [4.59, 6.41, 1.97], [0.04, 7.49, 4.33], [6.65, 11.2, 0.1], [0.49, 3.45, 2.55], [3.75, 5.47, 6.58], [4.56, 4.31, 9.19], [3.86, 7.8, 5.25], [6.21, 8.22, 6.97], [4.89, 7.13, 8.86], [0.03, 7.51, 8.89], [8.93, 6.01, 5.75], [0.96, 0.73, 5.85], [6.1, 6.25, 4.72], [5.21, 10.18, 9.11], [9.16, 8.13, 0.62], [2.33, 6.37, 9.47], [6.28, 5.21, 7.16], [4.77, 9.09, 2.18], [11.03, 5.19, 10.98], [3.41, 1.25, 9.6], [7.2, 9.43, 1.75], [9.4, 5.57, 2.74], [6.22, 6.05, 11.18], [0.3, 10.34, 7.91], [7.57, 2.64, 7.15], [2.23, 7.42, 2.67], [11.01, 9.45, 2.27], [0.02, 4.7, 5.6], [4.05, 0.68, 5.54], [10.35, 2.5, 0.19], [7.67, 4.05, 4.18], [10.06, 5.27, 8.27], [7.84, 9.77, 9.25], [6.0, 10.51, 3.97], [6.49, 11.17, 6.5], [8.67, 1.19, 5.22], [3.97, 3.83, 2.54], [10.11, 1.43, 7.34], [4.33, 0.73, 2.72], [9.12, 0.1, 0.81], [2.42, 1.96, 3.73], [4.21, 10.79, 0.46], [1.54, 7.05, 6.3], [2.26, 3.15, 5.98], [0.7, 8.12, 0.11], [1.6, 3.65, 10.1], [6.16, 1.8, 9.15], [7.12, 6.82, 2.34], [8.59, 7.92, 4.21], [1.63, 9.63, 4.24], [7.42, 4.23, 9.48], [6.6, 8.5, 10.87], [4.02, 8.03, 11.21], [1.09, 1.5, 8.48], [4.88, 2.06, 0.39], [1.25, 4.63, 7.88], [6.11, 1.78, 4.7], [2.35, 5.54, 4.27], [2.01, 5.09, 1.04], [9.22, 2.35, 2.57], [7.04, 1.22, 2.36]], "Si": [[5.62, 0.26, 5.18], [0.19, 10.19, 3.68], [0.3, 0.65, 7.33]], "Ta": [[8.06, 6.02, 3.79], [3.05, 5.58, 2.46], [1.92, 5.2, 6.19], [0.38, 9.25, 9.53], [6.32, 8.63, 8.83], [3.63, 2.15, 1.75], [7.79, 2.22, 3.91], [5.89, 7.76, 1.32], [5.8, 10.82, 2.04], [0.65, 3.53, 0.75], [2.11, 7.81, 4.55], [6.08, 3.63, 8.12], [5.14, 0.62, 10.11], [0.54, 5.68, 9.34], [8.24, 9.78, 11.17], [5.27, 6.68, 6.23]], "Te": [[10.78, 7.69, 1.54], [2.9, 9.38, 0.66], [7.92, 5.83, 10.33], [9.68, 4.48, 6.59], [9.94, 8.15, 5.48], [3.95, 2.6, 5.23], [8.63, 1.89, 0.83], [2.52, 2.69, 8.73], [8.19, 0.86, 7.11], [4.09, 5.98, 10.16], [0.65, 2.04, 4.32]]}}, "density": {"method": "The volume that VASP's r²SCAN+rVV10 gave after the learned potential's quench.", "known_error": "It was 4% from the measured density (root mean square) in 45 oxide glasses and dense films.", "g_per_cm3": 6.42}, "thermal_conductivity": {"method": "Calculated by the harmonic theory of Allen and Feldman, in r²SCAN+rVV10 without spin, by our plane-wave PAW DFT code. That relaxed the cell's atoms again at its volume, to 0.003 eV/Å, and found its force constants by perturbation theory, at 500 eV and Γ. They were interpolated to 4×4×4 wavevectors, with the long-ranged forces of the Born charges. A mode's diffusivity sums its couplings to the others by the heat flux, and we gave that sum's delta function a Gaussian's standard deviation of 1.1 meV, which is four spacings of the lower half of the modes. The modes have Bose–Einstein statistics, and the structure is frozen at every temperature. Anharmonicity, the long free paths of sound waves, any electrons' heat and a film's interfaces are left out.", "known_error": "It usually reads low, and it failed its check on films. For about 55 bulk oxide glasses at room temperature, it gave a median 0.8 of the measured value, and 0.65 to 1.1 for eight in ten. About a quarter of those were measured as diffusivities, which we multiplied by our own heat capacities. For 19 oxide and nitride films the median was 0.8 too, but that range was 0.5 to 1.6, and it predicted the changes between one laboratory's films no better than assuming none. In–Zn and In–Ga–Zn oxides read 0.45 to 0.75, and no oxide of Hf or Zr could be checked. Other temperatures are nearly unchecked, and the cold values can be much lower still, as Si₃N₄'s was at 100 K.", "at_300_k_w_per_m_k": 0.578, "along_x_y_and_z_at_300_k_w_per_m_k": [0.595, 0.562, 0.576], "by_temperature_w_per_m_k": {"100 K": 0.317, "150 K": 0.417, "200 K": 0.487, "250 K": 0.539, "300 K": 0.578, "400 K": 0.63, "500 K": 0.661, "600 K": 0.68}}, "dielectric_response": {"method": "Perturbation theory in r²SCAN+rVV10 by our DFT code, on a shifted 2×2×2 mesh, with the ions' part from the harmonic modes at Γ. One soft mode can dominate that part in a cell.", "known_error": "These weren't themselves checked against measurements. In 356 oxide cells both constants were a median 2% above those of a method in VASP, whose static constant erred by about 25% against measured oxides. That one was 1.6 to 1.8 times too high for five of nine films with much La or Zr, and only 0.4 to 0.6 of the four highest measured constants, those of Nb₂O₅, SrTa₂O₆, LaLuO₃ and a bismuth borate.", "electronic_dielectric_constant": 4.15, "static_dielectric_constant": 17.5, "mean_born_charges_e": {"O": -2.3, "Si": 3.94, "Ta": 6.14, "Te": 4.24}}, "run_times": ["r²SCAN+rVV10 relaxation, perturbation theory with a field and Allen–Feldman sums in our DFT code (98 atoms): 654 s on 16 vCPUs (AMD EPYC)."]}